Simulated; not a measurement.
{"formula": "CoRhIr6", "space_group": "P4/mmm", "property": "magnetic moments under pressure", "method": {"name": "r²SCAN, from cells of slightly less and more volume with the shape and atoms relaxed, at 0 K", "program": "dft", "known_error": "In our tests of r²SCAN on three strongly magnetic metals, the net moment's fall with pressure was within 12% of the measured one in two of them, but three times too small in YFe₂, and in 29 crystals whose d ln m/d ln V was 1 or more, another meta-GGA found no magnetic order in half, and typically differed by a factor of two in the rest."}, "notes": ["The values leave out spin–orbit coupling.", "The remaining notes are on the crystal's structure and ground state.", "r²SCAN puts the magnetic metals Cr, Fe and Co too low in energy beside many of their compounds, so one that has been made can seem unstable, most of all where that element is among its competing phases.", "r²SCAN can give a metal moments that are too large, or that the real one lacks, and can choose the wrong order."], "values": {"log_moment_slope_with_log_volume": 1.29, "hydrostatic_bulk_modulus_GPa": 336}, "structure": {"cell": {"a": 3.812, "c": 7.602}, "sites": [["Co", "1a", 0, 0, 0], ["Rh", "1b", 0, 0, 0.5], ["Ir", "1c", 0.5, 0.5, 0], ["Ir", "1d", 0.5, 0.5, 0.5], ["Ir", "4i", 0, 0.5, 0.2476]], "relaxed_in": "r²SCAN", "starting_structure": "a calculated one from the Alexandria database"}, "ground_state": {"method": "r²SCAN", "program": "dft", "energy_above_hull_meV_per_atom": 27, "magnetic_order": "antiferromagnetic"}, "notes_on_the_results": {"notes": ["With 2% less and more volume (steps of 0.02 in ln V), and the shape and atoms relaxed, in the same magnetic order, the pressure changes by +7.05 and −6.38 GPa, which is a bulk modulus of 336 GPa. Each 1% of volume changes a by 0.33% and c by 0.33%.", "The integral of the spin density's size, which is 0.33 μB per atom, changes by −2.68% when squeezed and by +2.47% when stretched, so d ln m/d ln V is 1.29."]}, "run_times": {"this_property": ["r²SCAN relaxation in a fixed cell, 6 runs (16 atoms, 400 k-points, spin-polarised): from 22 s (1 step) to 90 s (3 steps) on 16 vCPUs, summing to 6.9 min."]}}